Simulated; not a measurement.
{"formula": "Ga2Se3", "space_group": "Imm2", "property": "a calculation that gave no result", "of": {"calculation": "a switching path"}, "method": {"name": "a switching path, for the crystal as relaxed in r²SCAN+rVV10", "program": "The DFT code for the ground state"}, "caution": "The crystal's structure or ground state is in some doubt; see the notes after the results.", "structure": {"cell": {"a": 3.834, "b": 11.57, "c": 5.556}, "sites": [["Ga", "4d", 0, 0.1599, 0], ["Se", "2a", 0, 0, 0.2563], ["Se", "4d", 0, 0.3412, 0.2237]], "relaxed_in": "r²SCAN+rVV10", "starting_structure": "a calculated one from the Materials Project"}, "ground_state": {"method": "r²SCAN+rVV10", "program": "dft", "energy_above_hull_meV_per_atom": 7, "magnetic_order": "none"}, "notes_on_the_results": {"notes": ["The polarisation would be the change from a reference, a non-polar structure halfway to the reversed crystal, and each one that DFT was given couldn't be relaxed, or changed too far as it relaxed. The search found only far references, which take a large shear, or a shift of over 1.2 Å for some atom or 0.56 Å as a root mean square. A real crystal may well not switch by so long a route. Of four far references that were found, DFT was given only the nearest two.", "The remaining notes are on the crystal's structure and ground state.", "The crystal lies 7 meV per atom above another structure of this formula, a measured one (COD 2020137) in space group Cc.", "At its size, the gap in r²SCAN+rVV10 is typically 20 to 40% too narrow, by our tests, and can be under half the real one."]}, "run_times": {"this_calculation": ["The learned potential PET-OMat, screening of polarisation-switching paths (5 atoms, 4 paths): 18 s on 4 vCPUs (Intel Xeon).", "r²SCAN+rVV10 relaxation, 2 runs (5 atoms, 13 steps): 16 s (64 k-points) and 29 s (80 k-points) on 4 vCPUs (AMD EPYC).", "r²SCAN+rVV10 relaxation, 4 runs (5 atoms): from 7 s (384 k-points, 7 steps) to 38 s (768 k-points, 7 steps) on 16 vCPUs (AMD EPYC), summing to 77 s.", "Together these used 25 vCPU-minutes."]}}